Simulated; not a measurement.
{"formula": "Ba4AgBi", "space_group": "C2/c", "property": "magnetic ground state among collinear orders", "method": {"name": "r²SCAN", "program": "dft", "known_error": "On metals with no moment on V to Ni or in an f shell in our tests, it told rightly whether a magnet has a net moment or is an antiferromagnet in 4 of 7, gave moments to 7 of 18 that have no magnetic order, and made weak magnets' moments several times too large. Its competing phases and elements may have used any of our builds. Put on one zero, their energies agreed within 0.13 meV per atom in nine of ten, but about one magnetic run in fifty ended in another state."}, "notes": ["The moments are spins alone, and a site's is that within a sphere whose radius is about 0.4 of its atom's shortest bond.", "A label such as Ba1 counts that element's sites, in the structure's order.", "The values with spin–orbit coupling rest on a further run, with no atom moved and the spins started along c. All the others leave it out.", "The polarisation is averaged over about 0.1 eV.", "r²SCAN can give a metal moments that are too large, or that the real one lacks, and can choose the wrong order."], "caution": "Some of these results are doubtful; see the notes after them.", "values": {"magnetic_order": "ferromagnetic", "kind_of_order_is_decided_in_this_method": true, "net_moment_μB_per_formula_unit": 1.02, "magnetisation_T": 0.041, "site_moments_μB": {"Ba1": 0.04, "Ba2": 0.08, "Ag": 0.07}, "spin_polarisation_at_fermi_level_percent": 11, "with_spin_orbit": {"net_spin_moment_μB_per_formula_unit": 0.87}, "without_it_on_the_same_k_points": {"net_spin_moment_μB_per_formula_unit": 0.88}, "list_of_orders": [{"order": "parallel spins", "energy_meV_per_magnetic_atom": 0}, {"order": "parallel spins with another filling of the orbitals", "energy_meV_per_magnetic_atom": 10.2}, {"order": "no moments", "energy_meV_per_magnetic_atom": 66}]}, "structure": {"cell": {"a": 11.151, "b": 15.885, "c": 8.214, "beta": 128.18}, "sites": [["Ba", "8f", 0.1268, 0.1878, 0.1101], ["Ba", "8f", 0.2052, 0.4499, 0.2682], ["Ag", "4e", 0, 0.9976, 0.25], ["Bi", "4e", 0, 0.6365, 0.25]], "relaxed_in": "r²SCAN", "starting_structure": "a calculated one from the Alexandria database"}, "ground_state": {"method": "r²SCAN", "program": "dft", "energy_above_hull_meV_per_atom": 81}, "notes_on_the_results": {"notes": ["By their coarse meshes of k-points, the list's energies can be several meV off.", "This is the lowest state found from seven collinear starts. The list's distances and energies, per Ag, are from rougher runs with fewer k-points, on the structure relaxed from parallel spins. With the two compared states relaxed and with the full k-points, the best other state lies 59 meV per Ag higher. Most of the moment lies outside the spheres of the atoms that count as magnetic, so these energies aren't couplings between those atoms' spins."]}}